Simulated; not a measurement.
{"formula": "La2Rh5Cu2Sb", "space_group": "P4/mbm", "property": "electric field gradients and quadrupole couplings", "method": {"name": "r²SCAN", "program": "dft", "known_error": "In our tests on 74 crystals, 83 quadrupole couplings of various elements lay typically 10% from the measured ones, and within 25% four times in five, though small ones can be far off."}, "notes": ["The gradients are for atoms at rest. Vzz is the tensor's principal value of largest size. A coupling is the size of eQVzz/h, for the isotope's tabulated quadrupole moment Q (Stone, IAEA, INDC(NDS)-0833, 2021). A site's number counts its element's sites in the structure's order.", "Spin–orbit coupling is left out, which can move the gradients at and beside Sb. In our tests it moved some heavy elements' by next to nothing, and Bi's in Bi₂Se₃ by over half."], "caution": "Some of these results are doubtful; see the notes after them.", "values": {"sites": {"La": {"Vzz_1e21_V_per_m2": 6.12, "asymmetry": 0.45, "isotope": "139La", "quadrupole_coupling_size_MHz": 30.5, "highest_NQR_line_MHz": 6.4}, "Rh1": {"Vzz_1e21_V_per_m2": -13.7, "asymmetry": 0.63}, "Rh2": {"Vzz_1e21_V_per_m2": -6.65, "asymmetry": 0.28}, "Cu": {"Vzz_1e21_V_per_m2": -6.6, "asymmetry": 0.42, "Vzz_axis": "along c", "isotope": "63Cu", "quadrupole_coupling_size_MHz": 35.1, "highest_NQR_line_MHz": 18.1}, "Sb": {"Vzz_1e21_V_per_m2": 5.34, "asymmetry": 0.0, "isotope": "121Sb", "quadrupole_coupling_size_MHz": 70.2, "highest_NQR_line_MHz": 21.1}}}, "structure": {"cell": {"a": 9.529, "c": 3.815}, "sites": [["La", "4g", 0.1742, 0.6742, 0], ["Rh", "2c", 0, 0.5, 0.5], ["Rh", "8j", 0.0687, 0.2094, 0.5], ["Cu", "4g", 0.3774, 0.8774, 0], ["Sb", "2a", 0, 0, 0]], "relaxed_in": "r²SCAN", "starting_structure": "a calculated one from the Alexandria database"}, "ground_state": {"method": "r²SCAN", "program": "dft", "energy_above_hull_meV_per_atom": 40, "magnetic_order": "none"}, "notes_on_the_results": {"notes": ["By Löwdin's projections, Cu's d orbitals hold 9.66 electrons, and dxy + dx²−y² − (dxz + dyz)/2 − dz² is +0.03, with z along the axis of Vzz. These counts move charge from anions to cations, so they compare only between sites with like neighbours, and to about 0.03 electron. A positive imbalance makes Vzz more positive, but uneven p orbitals, which aren't counted, often outweigh it.", "At La, Rh1, Rh2 and Sb, a coarser mesh of k-points may change the gradient by up to a quarter, or by 0.04 × 10²¹ V/m² where it is small."]}, "run_times": {"this_property": ["r²SCAN single point with electric field gradients, 2 runs (20 atoms): 22 s (252 k-points) and 39 s (550 k-points) on 16 vCPUs (Intel Xeon).", "r²SCAN single point (20 atoms, 252 k-points): 43 s on 16 vCPUs (Intel Xeon).", "Together these used 28 vCPU-minutes."]}}